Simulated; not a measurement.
{"formula": "RbTeS3", "space_group": "P-1", "property": "spin–orbit splittings at the band edges", "method": {"name": "r²SCAN with spin–orbit coupling", "program": "dft", "known_error": "In our tests on 11 semiconductors with no atom heavier than tellurium, r²SCAN's split-off energies were typically 5% under the measured ones (in Carrier and Wei, arXiv:cond-mat/0403409), while its gaps are usually too narrow, and its spin splittings have had only one test against measurement (Sakano et al., arXiv:1205.3005)."}, "notes": ["The bands, and so the gap, were made self-consistent with spin–orbit coupling, with no atom moved.", "The crystal has an inversion, which with time reversal keeps every level twofold, so no band's spins are split.", "Coordinates of k are in the reciprocal axes of the conventional cell.", "The remaining notes are on the crystal's structure and ground state.", "The gap in r²SCAN+rVV10 is typically 20 to 30% too narrow, by our tests."], "caution": "The crystal's structure or ground state is in some doubt; see the notes after the results.", "values": {"r²SCAN_gap_without_the_coupling_eV": 1.62, "r²SCAN_gap_with_the_coupling_eV": 1.6, "valence_top_at": "near k = (0.13, 0.08, −0.33)", "conduction_bottom_at": "near k = (0.56, 0.52, 0.21)", "valence_spin_splitting_meV": 0, "valence_spin_splitting_coefficient_α_eV_Å": 0, "conduction_spin_splitting_meV": 0, "conduction_spin_splitting_coefficient_α_eV_Å": 0}, "structure": {"cell": {"a": 6.636, "b": 6.312, "c": 8.403, "alpha": 69.32, "beta": 69.66, "gamma": 65.97}, "sites": [["Rb", "2i", 0.0111, 0.3089, 0.3464], ["Te", "2i", 0.2988, -0.0115, 0.8771], ["S", "2i", 0.0654, 0.8472, 0.2037], ["S", "2i", 0.3228, 0.3174, 0.9247], ["S", "2i", 0.4944, 0.139, 0.5434]], "relaxed_in": "r²SCAN+rVV10", "starting_structure": "a calculated one from the Alexandria database"}, "ground_state": {"method": "r²SCAN+rVV10", "program": "dft", "energy_above_hull_meV_per_atom": 6, "magnetic_order": "none"}, "notes_on_the_results": {"notes": ["Without the coupling, neither edge is a threefold level that lies clear of the other bands, so no split-off energy is given.", "The remaining notes are on the crystal's structure and ground state.", "The crystal lies 6 meV per atom above another structure of this formula, one built by analogy in space group P2_1/c."]}, "run_times": {"this_property": ["r²SCAN single point (10 atoms, 48 k-points): 10 s on 4 vCPUs (AMD EPYC).", "r²SCAN single point (10 atoms, 144 k-points): 8 s on 16 vCPUs (AMD EPYC).", "r²SCAN single point with band energies, 2 runs (10 atoms, 48 k-points): 10 s (bands at 156 k-points) and 10 s (bands at 68 k-points) on 16 vCPUs (AMD EPYC).", "r²SCAN single point with band energies (10 atoms, 48 k-points, bands at 30 k-points): 15 s on 4 vCPUs (AMD EPYC).", "r²SCAN+SOC single point with band energies (10 atoms, 48 k-points, with a search for the band edges over many further k-points): 11 s on 16 vCPUs (AMD EPYC).", "Together these used 12 vCPU-minutes."]}}